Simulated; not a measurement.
{"formula": "Mg2Ag8Zn", "space_group": "Imm2", "property": "optical response and colour of a metal", "method": {"name": "r²SCAN", "program": "dft", "known_error": "In our tests on 21 metals, its reflectance near 633 nm missed the measured one by 4 percentage points in the median, but by 19 to 28 in copper, TiN and AuAl₂, and in an earlier test by 38 in VN."}, "notes": ["The spectrum is that of independent particles, without local fields or spin–orbit coupling. The free electrons' damping isn't calculated, but taken as 0.1 eV. The transitions between bands are smeared by 0.1 eV, and their lifetimes, which would smooth peaks and dips, are left out.", "A reflectance is a flat surface's at normal incidence, and the colour is that of its mirror reflection in daylight. They and ε are means over polarisations. The film is free-standing and has that mean ε, and the sunlight is AM1.5G. The sphere is far smaller than the wavelength, and a value for a range is a mean over photon energy.", "r²SCAN puts the filled d bands of Ag too high, so any transitions from them begin too low, in a true metal by some tenths of an eV.", "The lowest plasmon is taken as the first energy at which ε₁ rises through zero with an ε₂ under 2, or under 5 if that zero is sharp. The strongest peak of energy loss can lie far higher."], "structure": {"cell": {"a": 4.517, "b": 11.874, "c": 7.252}, "sites": [["Mg", "4d", 0, 0.3531, 0], ["Ag", "2a", 0, 0, 0.5002], ["Ag", "2b", 0, 0.5, 0.288], ["Ag", "4d", 0, 0.1445, 0.815], ["Ag", "4d", 0, 0.2044, 0.2945], ["Ag", "4d", 0, 0.3584, 0.5937], ["Zn", "2a", 0, 0, 0.1155]], "relaxed_in": "r²SCAN", "starting_structure": "a calculated one from the Alexandria database"}, "values": {"unscreened_plasma_energy_of_free_electrons_eV": 7.29, "least_unscreened_plasma_energy_over_polarisations_eV": 7.08, "polarisation_of_plasmon_and_onset": "none, as they are those of the mean ε", "lowest_plasmon_eV": 7.19, "interband_onset_eV": null, "reflectance_percent": {"450 nm": 79, "550 nm": 88, "633 nm": 89, "650 nm": 89}, "permittivity_at_633_nm": {"ε1": -20, "ε2": 5.6}, "interband_ε2": {"0.5 eV": 105, "0.75 eV": 39, "1 eV": 19, "1.25 eV": 12, "1.5 eV": 13, "2 eV": 4.6, "3 eV": 4.1, "5 eV": 3.2}, "plasmonic_quality_−ε1/ε2_at_633_nm": 3.6, "colour_CIELAB": {"L*": 95, "a*": -3, "b*": 8, "C*": 8}, "sunlight_absorbed_by_an_opaque_piece_percent": 14, "daylight_through_a_10_nm_film_percent": 44, "width_of_hyperbolic_range_eV": 0.0, "absorption_of_a_small_sphere_in_water_um2_per_um3": {"400 to 700 nm": 29, "700 to 1350 nm": 1.5}, "mean_interband_ε2_from_800_to_2500_nm": 30}, "ground_state": {"method": "r²SCAN", "program": "dft", "energy_above_hull_meV_per_atom": 72, "magnetic_order": "none"}, "notes_on_the_results": {"notes": ["The free electrons' plasma energy is 7.29 eV (7.5 along a, 7.2 along b and 7.1 along c). With the transitions between bands, the lowest plasmon lies at 7.19 eV, where the mean ε₁ rises through zero and ε₂, with the free electrons' part, is 1.7. By axis, the lowest plasmons are: 7.19 eV along a, 7.18 eV along b and 7.20 eV along c.", "Up to 8 eV, the mean ε₂ of the transitions between bands has a local peak of 4.4 at 3.8 eV. It is already over 1 at 0.3 eV, the lowest energy that is looked at, so no onset is given. A clear window, in which it stays under 1 just above the plasmon, is looked for only where the plasmon lies under 5 eV.", "At 633 nm, depending on the polarisation, it reflects 92% along a, 89% along b and 87% along c, a contrast of 4 points by the unrounded values.", "Between 0.5 and 5 eV, a small sphere of it in water absorbs with its most prominent peak at 2.88 eV, where its cross-section for each volume is 94 μm² per μm³ and ε is −4.4 + 2.5i for the polarisation that absorbs most. By 5 eV that cross-section has risen further, to 122. The sphere's plasmon needs ε₁ near −3.5 and a small ε₂."]}, "run_times": {"this_property": ["r²SCAN single point with independent-particle optics (11 atoms, 300 k-points, 150-point k-mesh for the optics, 154 bands, k·p interpolation between the k-points): 4.2 min on 4 vCPUs (Intel Xeon)."]}}